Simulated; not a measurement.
{"formula": "C9H16N2O4S", "space_group": "P2_1", "property": "Bader charges", "method": {"name": "r²SCAN+rVV10, with Bader's analysis of the density", "program": "our DFT code", "known_error": "In our tests on over 100 crystals, our DFT code's and VASP's mean charges of an element differed by 0.01 e in the median, and by about 0.3 e at most, in perchlorates, where our DFT code's match a calculation with all the electrons."}, "notes": ["Sites are numbered by element in the order of the structure's list, and are given only where an element's atoms differ by 0.05 e or more.", "A Bader charge is not an oxidation state: in a salt it's usually smaller, and in an alloy it also counts how the atoms share the space.", "Our own script averages the atoms' charges, and gives any maximum of the density on a bond between two like atoms of a non-metal or metalloid to those atoms.", "The remaining notes are on the crystal's structure and ground state.", "In a crystal of molecules, the gap in r²SCAN+rVV10 was typically 35 to 45% narrower than by G₀W₀ in our tests."], "structure": {"cell": {"a": 5.327, "b": 9.46, "c": 10.517, "beta": 91.77}, "sites": [["C", "2a", 0.0003, 0, 0.2596], ["C", "2a", 0.1923, 0.9409, 0.5362], ["C", "2a", 0.2582, 0.1923, 0.8679], ["C", "2a", 0.2684, 0.9569, 0.2964], ["C", "2a", 0.3013, 0.0675, 0.7799], ["C", "2a", 0.3319, 0.1653, 0.443], ["C", "2a", 0.3528, 0.16, 0.0036], ["C", "2a", 0.3468, 0.0041, 0.4303], ["C", "2a", 0.3599, 0.6587, 0.9866], ["H", "2a", 0.0342, 0.612, 0.7215], ["H", "2a", 0.0096, 0.8998, 0.5041], ["H", "2a", 0.0412, 0.4824, 0.8413], ["H", "2a", 0.0567, 0.2128, 0.8712], ["H", "2a", 0.0516, 0.2642, 0.0837], ["H", "2a", 0.1351, 0.4389, 0.6873], ["H", "2a", 0.2333, 0.9687, 0.8208], ["H", "2a", 0.2797, 0.0572, 0.0316], ["H", "2a", 0.2896, 0.8423, 0.2895], ["H", "2a", 0.3029, 0.3698, 0.0646], ["H", "2a", 0.3129, 0.2515, 0.1828], ["H", "2a", 0.2931, 0.8613, 0.5927], ["H", "2a", 0.3506, 0.2872, 0.8329], ["H", "2a", 0.402, 0.004, 0.2316], ["H", "2a", 0.4555, 0.4771, 0.5505], ["H", "2a", 0.4972, 0.0544, 0.7544], ["O", "2a", 0.1364, 0.6064, 0.341], ["O", "2a", 0.2561, 0.7676, 0.9402], ["O", "2a", 0.252, 0.5517, 0.0286], ["O", "2a", 0.3956, 0.245, 0.357], ["N", "2a", 0.2487, 0.2137, 0.5564], ["N", "2a", 0.2503, 0.2681, 0.0902], ["S", "2a", 0.1281, 0.0892, 0.6344]], "relaxed_in": "r²SCAN+rVV10", "starting_structure": "a measured one from the Crystallography Open Database"}, "values": {"mean_charges_e": {"C": 0.36, "H": 0.15, "O": -1.3, "N": -1.35, "S": 2.26}, "charges_of_unlike_sites_e": {"C1": -0.04, "C2": -0.21, "C3": 0.02, "C4": 0.03, "C5": -0.17, "C6": 1.48, "C7": 0.31, "C8": 0.02, "C9": 1.76, "H1": 0.0, "H2": 0.13, "H3": 0.05, "H4": 0.07, "H5": 0.53, "H6": 0.01, "H7": 0.12, "H8": 0.08, "H9": 0.04, "H10": 0.52, "H11": 0.5, "H12": 0.15, "H13": 0.04, "H14": 0.0, "H15": 0.07, "H16": 0.13, "O1": -1.36, "O2": -1.28, "O3": -1.28, "O4": -1.26, "N1": -1.52, "N2": -1.18}, "mean_basin_volumes_Å3": {"C": 7.7, "H": 5.2, "O": 18.3, "N": 14.4, "S": 7.8}}, "ground_state": {"method": "r²SCAN+rVV10", "program": "our DFT code", "energy_above_hull_meV_per_atom": 172, "magnetic_order": "none"}, "run_times": {"this_property": ["Our DFT code, r²SCAN+rVV10 single point with Bader charges (64 atoms, 72 k-points): 39 s on 16 vCPUs (AMD EPYC)."]}}